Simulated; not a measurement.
{"material": "amorphous Ga₀.₉La₀.₁O₁.₂₉N₀.₁₄ on 4H-SiC", "family": "amorphous insulators on GaN and silicon carbide", "design": {"channel": "4H-SiC", "host": "Ga", "guest": "La", "share": 0.1, "nitrogen": 0.1}, "what": "one periodic stack of amorphous Ga₀.₉La₀.₁O₁.₂₉N₀.₁₄ and 4H-SiC(0001), with two interfaces", "formula": "Ga43La5C120H24N8O72Si120", "method": "Quenched from the melt with the learned potential PET-MAD, and partly relaxed in r²SCAN with the channel's inner planes held. The barriers use this stack's line-up, HSE06 edges for the channel, and dielectric-dependent PBE0 edges for the vibrating glass. The channel is two mirrored halves, whose backs are capped with hydrogen and face each other across a gap.", "check_against_measurements": {"summary": "Barriers for holes were compared with 18 photoemission values from three groups, mostly of simple oxides on GaN. A change of insulator within one group's values was 0.63 eV off, against 1.03 eV for predicting no change, but among the metal oxides alone it was hardly better than predicting no change. Barriers for electrons failed the same check (1.6 eV off, no better than no change), and oxynitrides, the interface's own dipole and the other properties are unchecked.", "properties": {"barrier for holes": {"bar": "missed, with an error in a change of 0.63 eV, where 0.5 was allowed and predicting no change gives 1.03", "least_change_taken_as_resolved": "0.65 eV"}}, "failed": {"barrier for electrons": "an error in a change of 1.63 eV, against a bar of 0.50 and 1.60 for predicting no change"}}, "known_limit": "Against 12 measured cases on GaN and SiC, ten of this method's conduction edges were within about 0.8 eV, as often high as low. MgO's was about 3 eV too low, and that of an oxide of Al and Ti 1.5 eV too high. So a change in the barrier for electrons between insulators was no better than predicting none.", "caveats": ["By our own rule, a cell is partly crystallised if its cations' strongest Bragg peak is over half a perfect crystal's. Glassy ones have 0.15 to 0.4 of it, and some lie between.", "The hybrid's gaps of these glasses can miss those of real films by about 2 eV either way. Silica's is 9.9 eV against a measured 8.9 (Afanas'ev and Stesmans, 2000), and MgO's barriers on GaN are 2.3 eV for holes and 0.1 for electrons, against a measured 1.2 and 2.8 (Supardan and colleagues, 2019)."], "quench_ps": 13.8, "partly_crystallised": false, "strongest_bragg_peak_of_the_cations": 0.226, "barriers_ev": {"electrons": -1.103, "holes": 2.461}, "r2scan_gap_at_one_k_point_ev": 1.311, "largest_force_left_ev_angstrom": 0.11, "structure_from_learned_potential": {"lattice_angstrom": [[9.228, 5.328, 0.0], [-9.228, 5.328, 0.0], [0.0, 0.0, 46.291]], "sites_fractional": [["Si", 0.9974, 0.5016, 0.5922], ["Si", 0.1662, 0.8346, 0.5913], ["Si", 0.9994, 0.0017, 0.5913], ["Si", 0.1656, 0.3361, 0.5922], ["Si", 0.3301, 0.6684, 0.5913], ["Si", 0.3298, 0.1684, 0.5909], ["Si", 0.4978, 0.501, 0.5916], ["Si", 0.6596, 0.8314, 0.5907], ["Si", 0.4974, 0.0029, 0.5912], ["Si", 0.6572, 0.3285, 0.5939], ["Si", 0.8286, 0.6676, 0.5945], ["Si", 0.8344, 0.166, 0.5939], ["C", 0.1635, 0.6669, 0.5779], ["C", 0.3309, 0.0018, 0.5777], ["C", 0.1638, 0.169, 0.5781], ["C", 0.3316, 0.502, 0.5784], ["C", 0.4949, 0.835, 0.5777], ["C", 0.4976, 0.3339, 0.5781], ["C", 0.665, 0.6659, 0.5783], ["C", 0.8315, 1.0, 0.5788], ["C", 0.6676, 0.1681, 0.5796], ["C", 0.8273, 0.4986, 0.5806], ["C", 0.9973, 0.8327, 0.5791], ["C", 0.9983, 0.3344, 0.5791], ["Si", 0.1661, 0.6666, 0.5374], ["Si", 0.3328, 0.0002, 0.5373], ["Si", 0.1661, 0.1672, 0.5375], ["Si", 0.333, 0.5003, 0.5376], ["Si", 0.4988, 0.8335, 0.5373], ["Si", 0.5002, 0.3336, 0.5376], ["Si", 0.6669, 0.6663, 0.5378], ["Si", 0.8332, 0.0003, 0.5379], ["Si", 0.6674, 0.1673, 0.5382], ["Si", 0.8316, 0.4997, 0.5386], ["Si", 0.999, 0.8328, 0.5379], ["Si", 0.9995, 0.3333, 0.5381], ["C", 0.1667, 0.5, 0.5241], ["C", 0.3333, 0.8333, 0.5241], ["C", 0.1667, 1.0, 0.5241], ["C", 0.3333, 0.3333, 0.5241], ["C", 0.5, 0.6667, 0.5241], ["C", 0.5, 0.1667, 0.5241], ["C", 0.6667, 0.5, 0.5241], ["C", 0.8333, 0.8333, 0.5241], ["C", 0.6667, 1.0, 0.5241], ["C", 0.8333, 0.3333, 0.5241], ["C", 0.0, 0.6667, 0.5241], ["C", 0.0, 0.1667, 0.5241], ["Si", 0.1667, 0.5, 0.4832], ["Si", 0.3333, 0.8333, 0.4832], ["Si", 0.1667, 1.0, 0.4832], ["Si", 0.3333, 0.3333, 0.4832], ["Si", 0.5, 0.6667, 0.4832], ["Si", 0.5, 0.1667, 0.4832], ["Si", 0.6667, 0.5, 0.4832], ["Si", 0.8333, 0.8333, 0.4832], ["Si", 0.6667, 1.0, 0.4832], ["Si", 0.8333, 0.3333, 0.4832], ["Si", 0.0, 0.6667, 0.4832], ["Si", 0.0, 0.1667, 0.4832], ["C", 0.1667, 0.6667, 0.4696], ["C", 0.3333, 0.0, 0.4696], ["C", 0.1667, 0.1667, 0.4696], ["C", 0.3333, 0.5, 0.4696], ["C", 0.5, 0.8333, 0.4696], ["C", 0.5, 0.3333, 0.4696], ["C", 0.6667, 0.6667, 0.4696], ["C", 0.8333, 0.0, 0.4696], ["C", 0.6667, 0.1667, 0.4696], ["C", 0.8333, 0.5, 0.4696], ["C", 0.0, 0.8333, 0.4696], ["C", 0.0, 0.3333, 0.4696], ["Si", 0.1667, 0.6667, 0.4288], ["Si", 0.3333, 0.0, 0.4288], ["Si", 0.1667, 0.1667, 0.4288], ["Si", 0.3333, 0.5, 0.4288], ["Si", 0.5, 0.8333, 0.4288], ["Si", 0.5, 0.3333, 0.4288], ["Si", 0.6667, 0.6667, 0.4288], ["Si", 0.8333, 0.0, 0.4288], ["Si", 0.6667, 0.1667, 0.4288], ["Si", 0.8333, 0.5, 0.4288], ["Si", 0.0, 0.8333, 0.4288], ["Si", 0.0, 0.3333, 0.4288], ["C", 1.0, 0.5, 0.4153], ["C", 0.1667, 0.8333, 0.4153], ["C", 0.0, 0.0, 0.4153], ["C", 0.1667, 0.3333, 0.4153], ["C", 0.3333, 0.6667, 0.4153], ["C", 0.3333, 0.1667, 0.4153], ["C", 0.5, 0.5, 0.4153], ["C", 0.6667, 0.8333, 0.4153], ["C", 0.5, 1.0, 0.4153], ["C", 0.6667, 0.3333, 0.4153], ["C", 0.8333, 0.6667, 0.4153], ["C", 0.8333, 0.1667, 0.4153], ["Si", 1.0, 0.5, 0.3744], ["Si", 0.1667, 0.8333, 0.3744], ["Si", 0.0, 0.0, 0.3744], ["Si", 0.1667, 0.3333, 0.3744], ["Si", 0.3333, 0.6667, 0.3744], ["Si", 0.3333, 0.1667, 0.3744], ["Si", 0.5, 0.5, 0.3744], ["Si", 0.6667, 0.8333, 0.3744], ["Si", 0.5, 1.0, 0.3744], ["Si", 0.6667, 0.3333, 0.3744], ["Si", 0.8333, 0.6667, 0.3744], ["Si", 0.8333, 0.1667, 0.3744], ["C", 0.1667, 0.6667, 0.3608], ["C", 0.3333, 0.0, 0.3608], ["C", 0.1667, 0.1667, 0.3608], ["C", 0.3333, 0.5, 0.3608], ["C", 0.5, 0.8333, 0.3608], ["C", 0.5, 0.3333, 0.3608], ["C", 0.6667, 0.6667, 0.3608], ["C", 0.8333, 0.0, 0.3608], ["C", 0.6667, 0.1667, 0.3608], ["C", 0.8333, 0.5, 0.3608], ["C", 0.0, 0.8333, 0.3608], ["C", 0.0, 0.3333, 0.3608], ["H", 0.1667, 0.6667, 0.3377], ["H", 0.3333, 0.0, 0.3377], ["H", 0.1667, 0.1667, 0.3377], ["H", 0.3333, 0.5, 0.3377], ["H", 0.5, 0.8333, 0.3377], ["H", 0.5, 0.3333, 0.3377], ["H", 0.6667, 0.6667, 0.3377], ["H", 0.8333, 0.0, 0.3377], ["H", 0.6667, 0.1667, 0.3377], ["H", 0.8333, 0.5, 0.3377], ["H", 0.0, 0.8333, 0.3377], ["H", 0.0, 0.3333, 0.3377], ["Si", 0.0019, 0.5024, 0.9991], ["Si", 0.1686, 0.8342, 0.9987], ["Si", 0.0071, 0.0079, 0.9999], ["Si", 0.1725, 0.3377, 0.9981], ["Si", 0.3357, 0.6687, 0.9989], ["Si", 0.3346, 0.1689, 0.9974], ["Si", 0.5034, 0.5053, 0.001], ["Si", 0.6677, 0.8387, 0.9993], ["Si", 0.4979, 0.0029, 1.0], ["Si", 0.6706, 0.3405, 0.9999], ["Si", 0.8382, 0.6738, 0.9994], ["Si", 0.8324, 0.1671, 0.9994], ["C", 0.1679, 0.6672, 0.0129], ["C", 0.3328, 0.0024, 0.0127], ["C", 0.172, 0.1725, 0.0131], ["C", 0.3362, 0.5037, 0.0135], ["C", 0.5007, 0.8372, 0.0131], ["C", 0.5026, 0.3364, 0.0131], ["C", 0.6706, 0.672, 0.0131], ["C", 0.8361, 0.0041, 0.0135], ["C", 0.667, 0.1706, 0.0131], ["C", 0.837, 0.5056, 0.0132], ["C", 0.0034, 0.8374, 0.0132], ["C", 0.0018, 0.335, 0.0118], ["Si", 0.1666, 0.6666, 0.0538], ["Si", 0.3329, 0.0005, 0.0538], ["Si", 0.1679, 0.1679, 0.0538], ["Si", 0.3335, 0.5004, 0.0541], ["Si", 0.5, 0.8339, 0.054], ["Si", 0.5001, 0.3334, 0.054], ["Si", 0.6677, 0.6679, 0.0541], ["Si", 0.8339, 0.0008, 0.0541], ["Si", 0.6666, 0.1673, 0.0541], ["Si", 0.834, 0.5013, 0.0542], ["Si", 0.0006, 0.8339, 0.054], ["Si", 0.0005, 0.3335, 0.0536], ["C", 0.1667, 0.5, 0.0679], ["C", 0.3333, 0.8333, 0.0679], ["C", 0.1667, 1.0, 0.0679], ["C", 0.3333, 0.3333, 0.0679], ["C", 0.5, 0.6667, 0.0679], ["C", 0.5, 0.1667, 0.0679], ["C", 0.6667, 0.5, 0.0679], ["C", 0.8333, 0.8333, 0.0679], ["C", 0.6667, 1.0, 0.0679], ["C", 0.8333, 0.3333, 0.0679], ["C", 0.0, 0.6667, 0.0679], ["C", 0.0, 0.1667, 0.0679], ["Si", 0.1667, 0.5, 0.1088], ["Si", 0.3333, 0.8333, 0.1088], ["Si", 0.1667, 1.0, 0.1088], ["Si", 0.3333, 0.3333, 0.1088], ["Si", 0.5, 0.6667, 0.1088], ["Si", 0.5, 0.1667, 0.1088], ["Si", 0.6667, 0.5, 0.1088], ["Si", 0.8333, 0.8333, 0.1088], ["Si", 0.6667, 1.0, 0.1088], ["Si", 0.8333, 0.3333, 0.1088], ["Si", 0.0, 0.6667, 0.1088], ["Si", 0.0, 0.1667, 0.1088], ["C", 0.1667, 0.6667, 0.1224], ["C", 0.3333, 0.0, 0.1224], ["C", 0.1667, 0.1667, 0.1224], ["C", 0.3333, 0.5, 0.1224], ["C", 0.5, 0.8333, 0.1224], ["C", 0.5, 0.3333, 0.1224], ["C", 0.6667, 0.6667, 0.1224], ["C", 0.8333, 0.0, 0.1224], ["C", 0.6667, 0.1667, 0.1224], ["C", 0.8333, 0.5, 0.1224], ["C", 0.0, 0.8333, 0.1224], ["C", 0.0, 0.3333, 0.1224], ["Si", 0.1667, 0.6667, 0.1632], ["Si", 0.3333, 0.0, 0.1632], ["Si", 0.1667, 0.1667, 0.1632], ["Si", 0.3333, 0.5, 0.1632], ["Si", 0.5, 0.8333, 0.1632], ["Si", 0.5, 0.3333, 0.1632], ["Si", 0.6667, 0.6667, 0.1632], ["Si", 0.8333, 0.0, 0.1632], ["Si", 0.6667, 0.1667, 0.1632], ["Si", 0.8333, 0.5, 0.1632], ["Si", 0.0, 0.8333, 0.1632], ["Si", 0.0, 0.3333, 0.1632], ["C", 1.0, 0.5, 0.1767], ["C", 0.1667, 0.8333, 0.1767], ["C", 0.0, 0.0, 0.1767], ["C", 0.1667, 0.3333, 0.1767], ["C", 0.3333, 0.6667, 0.1767], ["C", 0.3333, 0.1667, 0.1767], ["C", 0.5, 0.5, 0.1767], ["C", 0.6667, 0.8333, 0.1767], ["C", 0.5, 1.0, 0.1767], ["C", 0.6667, 0.3333, 0.1767], ["C", 0.8333, 0.6667, 0.1767], ["C", 0.8333, 0.1667, 0.1767], ["Si", 1.0, 0.5, 0.2176], ["Si", 0.1667, 0.8333, 0.2176], ["Si", 0.0, 0.0, 0.2176], ["Si", 0.1667, 0.3333, 0.2176], ["Si", 0.3333, 0.6667, 0.2176], ["Si", 0.3333, 0.1667, 0.2176], ["Si", 0.5, 0.5, 0.2176], ["Si", 0.6667, 0.8333, 0.2176], ["Si", 0.5, 1.0, 0.2176], ["Si", 0.6667, 0.3333, 0.2176], ["Si", 0.8333, 0.6667, 0.2176], ["Si", 0.8333, 0.1667, 0.2176], ["C", 0.1667, 0.6667, 0.2312], ["C", 0.3333, 0.0, 0.2312], ["C", 0.1667, 0.1667, 0.2312], ["C", 0.3333, 0.5, 0.2312], ["C", 0.5, 0.8333, 0.2312], ["C", 0.5, 0.3333, 0.2312], ["C", 0.6667, 0.6667, 0.2312], ["C", 0.8333, 0.0, 0.2312], ["C", 0.6667, 0.1667, 0.2312], ["C", 0.8333, 0.5, 0.2312], ["C", 0.0, 0.8333, 0.2312], ["C", 0.0, 0.3333, 0.2312], ["H", 0.1667, 0.6667, 0.2543], ["H", 0.3333, 0.0, 0.2543], ["H", 0.1667, 0.1667, 0.2543], ["H", 0.3333, 0.5, 0.2543], ["H", 0.5, 0.8333, 0.2543], ["H", 0.5, 0.3333, 0.2543], ["H", 0.6667, 0.6667, 0.2543], ["H", 0.8333, 0.0, 0.2543], ["H", 0.6667, 0.1667, 0.2543], ["H", 0.8333, 0.5, 0.2543], ["H", 0.0, 0.8333, 0.2543], ["H", 0.0, 0.3333, 0.2543], ["Ga", 0.6316, 0.9797, 0.9438], ["Ga", 0.0349, 0.579, 0.7527], ["O", 0.2703, 0.478, 0.6761], ["O", 0.1767, 0.3765, 0.7373], ["O", 0.6699, 0.8286, 0.8582], ["O", 0.0055, 0.4305, 0.681], ["O", 0.2665, 0.3224, 0.8391], ["O", 0.7082, 0.0752, 0.7142], ["O", 0.0591, 0.7905, 0.907], ["O", 0.7737, 0.3569, 0.8135], ["Ga", 0.8767, 0.6642, 0.89], ["Ga", 0.4645, 0.1447, 0.9375], ["O", 0.7397, 0.061, 0.8108], ["Ga", 0.7783, 0.0169, 0.8456], ["O", 0.5781, 0.2224, 0.693], ["O", 0.6225, 0.1698, 0.7685], ["Ga", 0.7387, 0.4583, 0.8403], ["O", 0.336, 0.6699, 0.9642], ["O", 0.6323, 0.3092, 0.6297], ["O", 0.9725, 0.0981, 0.8574], ["O", 0.2382, 0.7048, 0.6775], ["Ga", 0.3186, 0.1149, 0.7789], ["O", 0.6117, 0.3445, 0.8688], ["N", 0.7983, 0.8211, 0.7303], ["O", 0.3742, 0.9133, 0.7272], ["O", 0.8909, 0.3927, 0.7417], ["O", 0.0647, 0.4585, 0.8584], ["Ga", 0.7179, 0.923, 0.7824], ["O", 0.7779, 0.5804, 0.7013], ["O", 0.6351, 0.8199, 0.6247], ["O", 0.5611, 0.6285, 0.6794], ["Ga", 0.2137, 0.8403, 0.7004], ["O", 0.5352, 0.4428, 0.7339], ["O", 0.4525, 0.6475, 0.7283], ["O", 0.6412, 0.5285, 0.8109], ["N", 0.8411, 0.681, 0.9604], ["O", 0.8943, 0.5144, 0.9117], ["Ga", 0.1379, 0.1358, 0.8358], ["O", 0.2257, 0.6474, 0.7636], ["N", 0.8302, 0.6794, 0.6326], ["La", 0.0009, 0.8094, 0.8087], ["Ga", 0.3426, 0.3439, 0.9447], ["O", 0.5047, 0.5431, 0.8535], ["O", 0.8097, 0.9032, 0.6692], ["O", 0.3858, 0.2817, 0.6759], ["O", 0.3057, 0.9385, 0.7914], ["Ga", 0.689, 0.7247, 0.6498], ["O", 0.1328, 0.0823, 0.7923], ["O", 0.0593, 0.8629, 0.6837], ["Ga", 0.8048, 0.9713, 0.7059], ["O", 0.1765, 0.9895, 0.8431], ["O", 0.6506, 0.1698, 0.9214], ["O", 0.4857, 0.0097, 0.6264], ["Ga", 0.4504, 0.2758, 0.7127], ["O", 0.3564, 0.9917, 0.6743], ["La", 0.0778, 0.1246, 0.7437], ["Ga", 0.6451, 0.1653, 0.8091], ["O", 0.5078, 0.5064, 0.965], ["Ga", 0.371, 0.8498, 0.6492], ["Ga", 0.2462, 0.8372, 0.8937], ["Ga", 0.3238, 0.5407, 0.7576], ["O", 0.011, 0.011, 0.9648], ["O", 0.9687, 0.3091, 0.9151], ["Ga", 0.0109, 0.6786, 0.9444], ["O", 0.3583, 0.5093, 0.7946], ["O", 0.0009, 0.5077, 0.6276], ["N", 0.3399, 0.1761, 0.9606], ["Ga", 0.7804, 0.1943, 0.7472], ["La", 0.6946, 0.4319, 0.7694], ["N", 0.8536, 0.6585, 0.8496], ["Ga", 0.1502, 0.5319, 0.6522], ["Ga", 0.375, 0.8476, 0.7644], ["O", 0.8125, 0.1643, 0.9636], ["O", 0.9331, 0.623, 0.7784], ["O", 0.2222, 0.6513, 0.9055], ["La", 0.2859, 0.5705, 0.8453], ["O", 0.8497, 0.1656, 0.6292], ["O", 0.0103, 0.0045, 0.6275], ["Ga", 0.6684, 0.7972, 0.8985], ["Ga", 0.4518, 0.1703, 0.6528], ["O", 0.4947, 0.0073, 0.9638], ["O", 0.2713, 0.7961, 0.8543], ["Ga", 0.5267, 0.4628, 0.8889], ["Ga", 0.4336, 0.412, 0.8161], ["Ga", 0.6274, 0.6305, 0.7174], ["O", 0.4581, 0.2695, 0.7971], ["O", 0.3173, 0.6722, 0.6272], ["Ga", 0.3412, 0.3845, 0.6503], ["O", 0.3956, 0.0294, 0.8998], ["N", 0.6959, 0.6364, 0.9058], ["Ga", 0.0413, 0.4845, 0.8958], ["O", 0.3275, 0.1789, 0.6259], ["O", 0.3682, 0.4808, 0.9119], ["Ga", 0.0951, 0.349, 0.7005], ["O", 0.9877, 0.4992, 0.9627], ["O", 0.856, 0.0828, 0.7604], ["N", 0.0012, 0.1471, 0.6931], ["O", 0.8374, 0.963, 0.9123], ["Ga", 0.6646, 0.521, 0.9432], ["O", 0.5246, 0.8325, 0.7773], ["O", 0.1691, 0.8374, 0.627], ["O", 0.6855, 0.358, 0.9635], ["Ga", 0.9312, 0.0901, 0.6539], ["Ga", 0.3295, 0.9631, 0.8345], ["Ga", 0.9206, 0.7601, 0.713], ["Ga", 0.3687, 0.6435, 0.9279], ["Ga", 0.5875, 0.1577, 0.8809], ["O", 0.7476, 0.1253, 0.8728], ["Ga", 0.6921, 0.6896, 0.8369], ["O", 0.0696, 0.7342, 0.7282], ["O", 0.7912, 0.8333, 0.8059], ["La", 0.8024, 0.4373, 0.6674], ["Ga", 0.4134, 0.6733, 0.6906], ["Ga", 0.0118, 0.8397, 0.6451], ["O", 0.5216, 0.8236, 0.9128], ["Ga", 0.8293, 0.3241, 0.9418], ["O", 0.4965, 0.503, 0.6269], ["O", 0.5142, 0.8658, 0.6773], ["N", 0.6731, 0.8476, 0.9625], ["O", 0.1898, 0.3482, 0.9632], ["Ga", 0.8479, 0.8687, 0.9492], ["O", 0.3121, 0.1428, 0.7389], ["O", 0.1657, 0.8212, 0.9636], ["O", 0.5137, 0.3482, 0.9206], ["Ga", 0.5249, 0.0204, 0.7003], ["O", 0.5193, 0.0881, 0.84], ["O", 0.1735, 0.3461, 0.6281], ["Ga", 0.9073, 0.1432, 0.8948]]}, "structure_after_r2scan": {"lattice_angstrom": [[9.228, 5.328, 0.0], [-9.228, 5.328, 0.0], [0.0, 0.0, 46.291]], "sites_fractional": [["Si", 0.9973, 0.4981, 0.5927], ["Si", 0.1656, 0.8315, 0.5917], ["Si", 0.9989, 0.9974, 0.5915], ["Si", 0.1651, 0.3335, 0.5919], ["Si", 0.3297, 0.6643, 0.591], ["Si", 0.3287, 0.1662, 0.5907], ["Si", 0.4978, 0.498, 0.5916], ["Si", 0.6591, 0.828, 0.5913], ["Si", 0.4966, 0.999, 0.5913], ["Si", 0.6569, 0.3241, 0.594], ["Si", 0.8286, 0.6632, 0.5944], ["Si", 0.8339, 0.1616, 0.5944], ["C", 0.1632, 0.6641, 0.5782], ["C", 0.3306, 0.9997, 0.5781], ["C", 0.1627, 0.1661, 0.5783], ["C", 0.3316, 0.4988, 0.5782], ["C", 0.495, 0.8323, 0.578], ["C", 0.4975, 0.3311, 0.5782], ["C", 0.6647, 0.6634, 0.5784], ["C", 0.8309, 0.9963, 0.5791], ["C", 0.667, 0.1641, 0.5799], ["C", 0.8273, 0.4947, 0.5808], ["C", 0.9972, 0.8297, 0.579], ["C", 0.9973, 0.331, 0.5794], ["Si", 0.1659, 0.6661, 0.5375], ["Si", 0.3327, 0.9999, 0.5374], ["Si", 0.1658, 0.1667, 0.5374], ["Si", 0.333, 0.4998, 0.5375], ["Si", 0.4988, 0.8332, 0.5374], ["Si", 0.5002, 0.3333, 0.5376], ["Si", 0.6668, 0.6658, 0.5378], ["Si", 0.833, 0.9996, 0.538], ["Si", 0.6674, 0.1665, 0.5383], ["Si", 0.8317, 0.4988, 0.5386], ["Si", 0.999, 0.8322, 0.5379], ["Si", 0.9993, 0.3327, 0.5381], ["C", 0.1667, 0.5, 0.5241], ["C", 0.3333, 0.8333, 0.5241], ["C", 0.1667, 1.0, 0.5241], ["C", 0.3333, 0.3333, 0.5241], ["C", 0.5, 0.6667, 0.5241], ["C", 0.5, 0.1667, 0.5241], ["C", 0.6667, 0.5, 0.5241], ["C", 0.8333, 0.8333, 0.5241], ["C", 0.6667, 1.0, 0.5241], ["C", 0.8333, 0.3333, 0.5241], ["C", 0.0, 0.6667, 0.5241], ["C", 0.0, 0.1667, 0.5241], ["Si", 0.1667, 0.5, 0.4832], ["Si", 0.3333, 0.8333, 0.4832], ["Si", 0.1667, 1.0, 0.4832], ["Si", 0.3333, 0.3333, 0.4832], ["Si", 0.5, 0.6667, 0.4832], ["Si", 0.5, 0.1667, 0.4832], ["Si", 0.6667, 0.5, 0.4832], ["Si", 0.8333, 0.8333, 0.4832], ["Si", 0.6667, 1.0, 0.4832], ["Si", 0.8333, 0.3333, 0.4832], ["Si", 0.0, 0.6667, 0.4832], ["Si", 0.0, 0.1667, 0.4832], ["C", 0.1667, 0.6667, 0.4696], ["C", 0.3333, 0.0, 0.4696], ["C", 0.1667, 0.1667, 0.4696], ["C", 0.3333, 0.5, 0.4696], ["C", 0.5, 0.8333, 0.4696], ["C", 0.5, 0.3333, 0.4696], ["C", 0.6667, 0.6667, 0.4696], ["C", 0.8333, 0.0, 0.4696], ["C", 0.6667, 0.1667, 0.4696], ["C", 0.8333, 0.5, 0.4696], ["C", 0.0, 0.8333, 0.4696], ["C", 0.0, 0.3333, 0.4696], ["Si", 0.1667, 0.6667, 0.4288], ["Si", 0.3333, 0.0, 0.4288], ["Si", 0.1667, 0.1667, 0.4288], ["Si", 0.3333, 0.5, 0.4288], ["Si", 0.5, 0.8333, 0.4288], ["Si", 0.5, 0.3333, 0.4288], ["Si", 0.6667, 0.6667, 0.4288], ["Si", 0.8333, 0.0, 0.4288], ["Si", 0.6667, 0.1667, 0.4288], ["Si", 0.8333, 0.5, 0.4288], ["Si", 0.0, 0.8333, 0.4288], ["Si", 0.0, 0.3333, 0.4288], ["C", 1.0, 0.5, 0.4153], ["C", 0.1667, 0.8333, 0.4153], ["C", 0.0, 0.0, 0.4153], ["C", 0.1667, 0.3333, 0.4153], ["C", 0.3333, 0.6667, 0.4153], ["C", 0.3333, 0.1667, 0.4153], ["C", 0.5, 0.5, 0.4153], ["C", 0.6667, 0.8333, 0.4153], ["C", 0.5, 1.0, 0.4153], ["C", 0.6667, 0.3333, 0.4153], ["C", 0.8333, 0.6667, 0.4153], ["C", 0.8333, 0.1667, 0.4153], ["Si", 1.0, 0.5, 0.3744], ["Si", 0.1667, 0.8333, 0.3744], ["Si", 0.0, 0.0, 0.3744], ["Si", 0.1667, 0.3333, 0.3744], ["Si", 0.3333, 0.6667, 0.3744], ["Si", 0.3333, 0.1667, 0.3744], ["Si", 0.5, 0.5, 0.3744], ["Si", 0.6667, 0.8333, 0.3744], ["Si", 0.5, 1.0, 0.3744], ["Si", 0.6667, 0.3333, 0.3744], ["Si", 0.8333, 0.6667, 0.3744], ["Si", 0.8333, 0.1667, 0.3744], ["C", 0.1667, 0.6667, 0.3608], ["C", 0.3333, 0.0, 0.3608], ["C", 0.1667, 0.1667, 0.3608], ["C", 0.3333, 0.5, 0.3608], ["C", 0.5, 0.8333, 0.3608], ["C", 0.5, 0.3333, 0.3608], ["C", 0.6667, 0.6667, 0.3608], ["C", 0.8333, 0.0, 0.3608], ["C", 0.6667, 0.1667, 0.3608], ["C", 0.8333, 0.5, 0.3608], ["C", 0.0, 0.8333, 0.3608], ["C", 0.0, 0.3333, 0.3608], ["H", 0.1667, 0.6667, 0.3377], ["H", 0.3333, 0.0, 0.3377], ["H", 0.1667, 0.1667, 0.3377], ["H", 0.3333, 0.5, 0.3377], ["H", 0.5, 0.8333, 0.3377], ["H", 0.5, 0.3333, 0.3377], ["H", 0.6667, 0.6667, 0.3377], ["H", 0.8333, 0.0, 0.3377], ["H", 0.6667, 0.1667, 0.3377], ["H", 0.8333, 0.5, 0.3377], ["H", 0.0, 0.8333, 0.3377], ["H", 0.0, 0.3333, 0.3377], ["Si", 0.0022, 0.4998, 0.9993], ["Si", 0.1696, 0.8333, 0.9998], ["Si", 0.0066, 0.0057, 0.0005], ["Si", 0.173, 0.335, 0.9984], ["Si", 0.336, 0.6661, 0.9991], ["Si", 0.3339, 0.1644, 0.9984], ["Si", 0.5028, 0.5015, 0.0011], ["Si", 0.6681, 0.8367, 0.9998], ["Si", 0.4976, 0.9996, 0.0006], ["Si", 0.6707, 0.337, 0.0], ["Si", 0.8382, 0.671, 0.0001], ["Si", 0.8326, 0.1655, 0.9997], ["C", 0.1683, 0.6652, 0.013], ["C", 0.3336, 0.9998, 0.0135], ["C", 0.1715, 0.17, 0.0135], ["C", 0.3365, 0.5015, 0.0136], ["C", 0.5007, 0.8346, 0.0133], ["C", 0.5026, 0.3337, 0.0132], ["C", 0.6699, 0.6691, 0.0131], ["C", 0.8361, 0.0024, 0.0138], ["C", 0.6667, 0.1681, 0.0132], ["C", 0.8369, 0.5026, 0.0133], ["C", 0.0036, 0.8357, 0.0136], ["C", 0.0024, 0.3332, 0.0118], ["Si", 0.1667, 0.666, 0.054], ["Si", 0.333, 0.0, 0.0542], ["Si", 0.1678, 0.1674, 0.054], ["Si", 0.3336, 0.5001, 0.0542], ["Si", 0.5, 0.8334, 0.0541], ["Si", 0.5002, 0.3329, 0.0541], ["Si", 0.6674, 0.6673, 0.0542], ["Si", 0.8338, 0.0007, 0.0543], ["Si", 0.6664, 0.1669, 0.0542], ["Si", 0.834, 0.5007, 0.0543], ["Si", 0.0005, 0.8335, 0.0543], ["Si", 0.0007, 0.3332, 0.0536], ["C", 0.1667, 0.5, 0.0679], ["C", 0.3333, 0.8333, 0.0679], ["C", 0.1667, 1.0, 0.0679], ["C", 0.3333, 0.3333, 0.0679], ["C", 0.5, 0.6667, 0.0679], ["C", 0.5, 0.1667, 0.0679], ["C", 0.6667, 0.5, 0.0679], ["C", 0.8333, 0.8333, 0.0679], ["C", 0.6667, 1.0, 0.0679], ["C", 0.8333, 0.3333, 0.0679], ["C", 0.0, 0.6667, 0.0679], ["C", 0.0, 0.1667, 0.0679], ["Si", 0.1667, 0.5, 0.1088], ["Si", 0.3333, 0.8333, 0.1088], ["Si", 0.1667, 1.0, 0.1088], ["Si", 0.3333, 0.3333, 0.1088], ["Si", 0.5, 0.6667, 0.1088], ["Si", 0.5, 0.1667, 0.1088], ["Si", 0.6667, 0.5, 0.1088], ["Si", 0.8333, 0.8333, 0.1088], ["Si", 0.6667, 1.0, 0.1088], ["Si", 0.8333, 0.3333, 0.1088], ["Si", 0.0, 0.6667, 0.1088], ["Si", 0.0, 0.1667, 0.1088], ["C", 0.1667, 0.6667, 0.1224], ["C", 0.3333, 0.0, 0.1224], ["C", 0.1667, 0.1667, 0.1224], ["C", 0.3333, 0.5, 0.1224], ["C", 0.5, 0.8333, 0.1224], ["C", 0.5, 0.3333, 0.1224], ["C", 0.6667, 0.6667, 0.1224], ["C", 0.8333, 0.0, 0.1224], ["C", 0.6667, 0.1667, 0.1224], ["C", 0.8333, 0.5, 0.1224], ["C", 0.0, 0.8333, 0.1224], ["C", 0.0, 0.3333, 0.1224], ["Si", 0.1667, 0.6667, 0.1632], ["Si", 0.3333, 0.0, 0.1632], ["Si", 0.1667, 0.1667, 0.1632], ["Si", 0.3333, 0.5, 0.1632], ["Si", 0.5, 0.8333, 0.1632], ["Si", 0.5, 0.3333, 0.1632], ["Si", 0.6667, 0.6667, 0.1632], ["Si", 0.8333, 0.0, 0.1632], ["Si", 0.6667, 0.1667, 0.1632], ["Si", 0.8333, 0.5, 0.1632], ["Si", 0.0, 0.8333, 0.1632], ["Si", 0.0, 0.3333, 0.1632], ["C", 1.0, 0.5, 0.1767], ["C", 0.1667, 0.8333, 0.1767], ["C", 0.0, 0.0, 0.1767], ["C", 0.1667, 0.3333, 0.1767], ["C", 0.3333, 0.6667, 0.1767], ["C", 0.3333, 0.1667, 0.1767], ["C", 0.5, 0.5, 0.1767], ["C", 0.6667, 0.8333, 0.1767], ["C", 0.5, 1.0, 0.1767], ["C", 0.6667, 0.3333, 0.1767], ["C", 0.8333, 0.6667, 0.1767], ["C", 0.8333, 0.1667, 0.1767], ["Si", 1.0, 0.5, 0.2176], ["Si", 0.1667, 0.8333, 0.2176], ["Si", 0.0, 0.0, 0.2176], ["Si", 0.1667, 0.3333, 0.2176], ["Si", 0.3333, 0.6667, 0.2176], ["Si", 0.3333, 0.1667, 0.2176], ["Si", 0.5, 0.5, 0.2176], ["Si", 0.6667, 0.8333, 0.2176], ["Si", 0.5, 1.0, 0.2176], ["Si", 0.6667, 0.3333, 0.2176], ["Si", 0.8333, 0.6667, 0.2176], ["Si", 0.8333, 0.1667, 0.2176], ["C", 0.1667, 0.6667, 0.2312], ["C", 0.3333, 0.0, 0.2312], ["C", 0.1667, 0.1667, 0.2312], ["C", 0.3333, 0.5, 0.2312], ["C", 0.5, 0.8333, 0.2312], ["C", 0.5, 0.3333, 0.2312], ["C", 0.6667, 0.6667, 0.2312], ["C", 0.8333, 0.0, 0.2312], ["C", 0.6667, 0.1667, 0.2312], ["C", 0.8333, 0.5, 0.2312], ["C", 0.0, 0.8333, 0.2312], ["C", 0.0, 0.3333, 0.2312], ["H", 0.1667, 0.6667, 0.2543], ["H", 0.3333, 0.0, 0.2543], ["H", 0.1667, 0.1667, 0.2543], ["H", 0.3333, 0.5, 0.2543], ["H", 0.5, 0.8333, 0.2543], ["H", 0.5, 0.3333, 0.2543], ["H", 0.6667, 0.6667, 0.2543], ["H", 0.8333, 0.0, 0.2543], ["H", 0.6667, 0.1667, 0.2543], ["H", 0.8333, 0.5, 0.2543], ["H", 0.0, 0.8333, 0.2543], ["H", 0.0, 0.3333, 0.2543], ["Ga", 0.6258, 0.969, 0.9439], ["Ga", 0.0373, 0.5511, 0.7526], ["O", 0.275, 0.4527, 0.6764], ["O", 0.1797, 0.3495, 0.7366], ["O", 0.6746, 0.7974, 0.8591], ["O", 0.0101, 0.4085, 0.6805], ["O", 0.2673, 0.2893, 0.8386], ["O", 0.7055, 0.0387, 0.7163], ["O", 0.0518, 0.754, 0.9076], ["O", 0.7741, 0.3241, 0.8145], ["Ga", 0.8684, 0.6244, 0.891], ["Ga", 0.4501, 0.1221, 0.9374], ["O", 0.7377, 0.0268, 0.8119], ["Ga", 0.7781, 0.9856, 0.8466], ["O", 0.5896, 0.2019, 0.6982], ["O", 0.6268, 0.14, 0.7693], ["Ga", 0.7352, 0.4238, 0.8407], ["O", 0.3372, 0.6655, 0.9643], ["O", 0.6297, 0.2974, 0.6299], ["O", 0.9739, 0.0708, 0.8574], ["O", 0.2434, 0.6817, 0.678], ["Ga", 0.3181, 0.0806, 0.7784], ["O", 0.6074, 0.3124, 0.8692], ["N", 0.8002, 0.7934, 0.7301], ["O", 0.374, 0.8862, 0.7279], ["O", 0.8953, 0.3624, 0.7434], ["O", 0.0695, 0.4294, 0.8595], ["Ga", 0.7207, 0.893, 0.783], ["O", 0.7769, 0.5485, 0.7027], ["O", 0.6334, 0.8125, 0.6254], ["O", 0.5656, 0.6109, 0.6798], ["Ga", 0.2149, 0.8148, 0.7003], ["O", 0.5338, 0.4184, 0.7353], ["O", 0.4546, 0.625, 0.7285], ["O", 0.639, 0.4938, 0.8112], ["N", 0.8417, 0.6762, 0.961], ["O", 0.881, 0.4679, 0.9096], ["Ga", 0.1358, 0.1038, 0.8351], ["O", 0.2271, 0.6166, 0.7641], ["N", 0.8289, 0.6694, 0.6323], ["La", 0.9989, 0.7737, 0.8101], ["Ga", 0.34, 0.3293, 0.9451], ["O", 0.5015, 0.5133, 0.8535], ["O", 0.8095, 0.8813, 0.6688], ["O", 0.402, 0.2659, 0.6758], ["O", 0.307, 0.9059, 0.7915], ["Ga", 0.6821, 0.7047, 0.6484], ["O", 0.1324, 0.0482, 0.7919], ["O", 0.0589, 0.8362, 0.6838], ["Ga", 0.805, 0.9419, 0.7058], ["O", 0.1774, 0.9598, 0.8432], ["O", 0.6449, 0.1468, 0.9216], ["O", 0.4826, 0.0005, 0.6271], ["Ga", 0.456, 0.2528, 0.7132], ["O", 0.3613, 0.9742, 0.6753], ["La", 0.0805, 0.0999, 0.7435], ["Ga", 0.646, 0.133, 0.8097], ["O", 0.507, 0.4966, 0.9649], ["Ga", 0.3801, 0.8331, 0.65], ["Ga", 0.2415, 0.807, 0.8935], ["Ga", 0.3262, 0.5106, 0.7569], ["O", 0.0097, 0.0075, 0.9655], ["O", 0.9725, 0.2814, 0.9158], ["Ga", 0.0157, 0.6784, 0.9468], ["O", 0.358, 0.4735, 0.7935], ["O", 0.0031, 0.5003, 0.6283], ["N", 0.3356, 0.1636, 0.9616], ["Ga", 0.784, 0.1636, 0.7477], ["La", 0.6958, 0.3985, 0.7694], ["N", 0.8484, 0.6231, 0.8506], ["Ga", 0.1537, 0.507, 0.6509], ["Ga", 0.3779, 0.8159, 0.7642], ["O", 0.8115, 0.1614, 0.9641], ["O", 0.935, 0.5915, 0.7791], ["O", 0.2185, 0.6267, 0.9068], ["La", 0.2827, 0.5372, 0.8434], ["O", 0.8466, 0.156, 0.6299], ["O", 0.0104, 0.9967, 0.6278], ["Ga", 0.6692, 0.7711, 0.8994], ["Ga", 0.4461, 0.1444, 0.6507], ["O", 0.4908, 0.9974, 0.9643], ["O", 0.2659, 0.7647, 0.8544], ["Ga", 0.5217, 0.4357, 0.8892], ["Ga", 0.4328, 0.3769, 0.8153], ["Ga", 0.6281, 0.6039, 0.7174], ["O", 0.4575, 0.2325, 0.7975], ["O", 0.3191, 0.6624, 0.6271], ["Ga", 0.3441, 0.3598, 0.6492], ["O", 0.3887, 0.9988, 0.9007], ["N", 0.6912, 0.6056, 0.9064], ["Ga", 0.044, 0.4565, 0.8968], ["O", 0.3252, 0.1769, 0.6262], ["O", 0.3665, 0.4627, 0.9123], ["Ga", 0.0989, 0.325, 0.6995], ["O", 0.9886, 0.4975, 0.9626], ["O", 0.861, 0.0546, 0.762], ["N", 0.996, 0.1231, 0.6932], ["O", 0.8437, 0.9362, 0.9117], ["Ga", 0.665, 0.5089, 0.9444], ["O", 0.526, 0.8026, 0.7788], ["O", 0.1677, 0.8336, 0.6273], ["O", 0.6871, 0.3533, 0.9633], ["Ga", 0.9221, 0.0706, 0.6538], ["Ga", 0.3299, 0.9325, 0.8342], ["Ga", 0.9208, 0.7304, 0.7128], ["Ga", 0.369, 0.6251, 0.9287], ["Ga", 0.5848, 0.1282, 0.8814], ["O", 0.7443, 0.0911, 0.8742], ["Ga", 0.6901, 0.6566, 0.8371], ["O", 0.071, 0.7066, 0.7284], ["O", 0.7916, 0.8003, 0.8064], ["La", 0.8041, 0.4126, 0.6675], ["Ga", 0.4149, 0.65, 0.6905], ["Ga", 0.0079, 0.8277, 0.6453], ["O", 0.5234, 0.8013, 0.9129], ["Ga", 0.8259, 0.3129, 0.9406], ["O", 0.4972, 0.4979, 0.6272], ["O", 0.5178, 0.8463, 0.6781], ["N", 0.6745, 0.8439, 0.9628], ["O", 0.1929, 0.3437, 0.9636], ["Ga", 0.8491, 0.8628, 0.9499], ["O", 0.314, 0.1185, 0.739], ["O", 0.169, 0.8242, 0.9646], ["O", 0.5, 0.319, 0.9205], ["Ga", 0.5271, 0.9992, 0.7017], ["O", 0.519, 0.0555, 0.8408], ["O", 0.1759, 0.3441, 0.628], ["Ga", 0.9103, 0.1182, 0.8949]]}, "definitions": "The barrier for holes is the channel's valence edge less the insulator's, and that for electrons is the insulator's conduction edge less the channel's. By our own rule, the glass's valence edge passes over one filled level for every 20 anions, which in oxides usually puts it 0.2 to 0.7 eV under the highest, and with nitrogen can put it further. Its conduction edge passes over up to as many empty levels that are spread over fewer than ten atoms.", "run_times": ["r²SCAN and HSE06 on the channel's crystal (8 atoms): 8 s on 16 vCPUs (Intel Xeon).", "melt, quench and vibrations of the glass with PET-MAD, 6 runs (119 atoms): 1,901 to 2,742 s each on 4 vCPUs (AMD EPYC).", "r²SCAN relaxation of the glass in the DFT code, 6 runs (119 atoms): 201 to 682 s each on 16 vCPUs (AMD EPYC, Intel Xeon).", "levels of the glass in the DFT code, once with HSE06 and twice with dielectric-dependent PBE0, 6 runs (119 atoms): 408 to 1,055 s each on 16 vCPUs (AMD EPYC, Intel Xeon).", "melt and quench of the insulator on the channel with PET-MAD, 10 runs (296 atoms): 1,082 to 1,491 s each on 16 vCPUs (AMD EPYC).", "r²SCAN relaxation of the stack in the DFT code, 10 runs (392 atoms): 239 to 1,221 s each on 16 vCPUs (AMD EPYC, Intel Xeon)."]}